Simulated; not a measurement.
{"formula": "Sr3W2O9", "space_group": "C2/c", "property": "point defect", "of": {"defect": "Cl on O's site", "site": ["O", "8f", 0.158, 0.0075, 0.4061]}, "method": {"name": "r²SCAN supercell at one k-point, searched from several starting structures in PBEsol, corrected for its size, and set against HSE06's band edges", "program": "VASP 6.6.1, with our DFT code for the band edges and the permittivity, and pydefect 0.10.1 for the correction", "known_error": "Twenty donors' levels were 0.15 eV from measured ones on average, but the seven deeper than 0.1 eV were 0.4 off and the worst 1.4; formation energies were 0.5 eV off for Schottky and Frenkel pairs, nearly all in halides, and a like calculation of neutral oxygen vacancies was 0.8 eV off."}, "notes": ["Only the nearest neighbours are listed, so longer bonds may be left out. In such a compound of W, HSE06's gap may be too wide as well as too narrow, and the levels' depths err with it. The edges' error also passes into the formation energies of charged states, and of those with a shallow or localised carrier.", "The remaining notes are on the crystal's structure and ground state.", "The measured crystal that matches it was made under high pressure, and may be only metastable at normal pressure.", "In a wide-gap oxide of Ti, V, Nb, Ta, Mo or W, the gap in r²SCAN is typically 0 to 15% below the measured edge of absorption, by our tests."], "caution": "Some of these results are doubtful; see the notes after them.", "values": {"host_band_gap_eV": 4.3, "stable_charges": [1, 0], "further_charges_may_be_stable": true, "transition_levels": [{"charges": "+1/0", "above_valence_band_eV": 3.47, "below_conduction_band_eV": 0.83, "kind": "electron localised at the defect"}], "formation_energy_with_fermi_level_at_valence_band_top_eV": {"+1": -1.09, "0": 2.38}, "formation_energy_with_fermi_level_in_mid_gap_eV": 1.06, "growth_for_these_energies": {"favours_the_defect": "most", "chemical_potentials_from_elements_at_0_K_eV": {"Cl": -3.0, "O": -3.65}, "in_equilibrium_with": ["the phases into which the crystal would decompose, in its place", "elemental W", "solid SrWO₄ from the Materials Project", "solid Sr₃WO₅Cl₂ (structure by analogy)"]}, "unpaired_electrons": {"+1": 0, "0": 1}, "capture_of_a_carrier": {"charge_before": 0, "captures": "hole", "zero_phonon_line_eV": 3.47, "relaxation_energy_eV": 0.95, "mean_phonon_energy_meV": 75, "huang_rhys_factor": 12.6, "classical_barrier_to_nonradiative_capture_eV": 1.67, "emission_peak_if_radiative_eV": 2.52, "emission_width_at_300_K_eV": 0.66}}, "structure": {"cell": {"a": 9.666, "b": 5.585, "c": 13.778, "beta": 103.15}, "sites": [["Sr", "4e", 0, 0.2405, 0.25], ["Sr", "8f", 0.1036, 0.2517, 0.5629], ["W", "8f", 0.1988, 0.259, 0.844], ["O", "4e", 0, 0.7472, 0.25], ["O", "8f", 0.1163, 0.2061, 0.0906], ["O", "8f", 0.1202, 0.4829, 0.9124], ["O", "8f", 0.158, 0.0075, 0.4061], ["O", "8f", 0.2441, 0.4295, 0.2614]], "relaxed_in": "r²SCAN", "starting_structure": "a measured one from the Crystallography Open Database"}, "ground_state": {"method": "r²SCAN", "program": "our DFT code", "energy_above_hull_meV_per_atom": 17, "magnetic_order": "none"}, "notes_on_the_results": {"notes": ["Charges from +1 to −1 were calculated, in a supercell of 84 atoms whose images lie 9.7 Å apart. There, at one mean-value k-point, away from Γ, VASP relaxed nine defect structures with PBEsol, and then, with r²SCAN, the best at each charge that the defect held. A relaxation stops, often at its first step in the second functional, once it is predicted to gain under 4 meV more in the first or 8 meV in the second, and that gain is counted. One that runs out of steps may have up to 50 meV left. The size correction (after Kumagai and Oba) uses a static permittivity of 20 to 72 by axis. Of three sites it is on the one that is lowest at a charge of +1, by 0.04 and 0.67 eV in PBEsol. Its other charges were started only there, and on another site its levels may differ. Of the five sites that O has, only three were calculated.", "Aligned by the mean electrostatic potential, HSE06's valence-band top lies 0.73 eV below r²SCAN's, and its conduction-band bottom 0.36 eV above r²SCAN's, whose gap is 3.20 eV with the supercell's settings. These values leave out spin–orbit coupling, which narrows the ground state's gap by 0.07 eV. Unless it is said below, a deep level stays put while those edges move, so its depth changes by that edge's shift.", "At the level (+1/0) the electron is localised on a single W (one with 1 Cl and 5 O neighbours). Its energy is taken from the orbital that it fills, in the distorted cell with that orbital empty, since r²SCAN would spread it out, and moves with the conduction-band bottom from r²SCAN to HSE06. It isn't known whether the defect can turn negative, since no starting structure put a second electron into the first one's distortion.", "At a charge of +1, it has 1 W at 2.43 Å, 7 O at 2.76 to 2.95 Å and 4 Sr at 2.80 to 3.03 Å, where O had 1 W at 1.80 Å, 4 Sr at 2.62 to 3.03 Å and 7 O at 2.72 to 2.92 Å. At a charge of 0 the defect has the localised electron. 66% of its orbital is on one W, with 11% on one O nearby. The W's 5 bonds to O, of 1.81 to 2.03 Å, change by between −0.01 and +0.12 Å, and its bond to Cl, of 2.43 Å, shortens by 0.04 Å.", "These energies put the crystal 17 meV per atom above its competing phases of other formulas, which is within the functional's error, so it is taken as level with them, which narrows the chemical potentials' range or fixes them.", "At a charge of 0 the defect can capture a hole from the valence-band top, which frees 3.47 eV. The atoms then move, by 2.3 amu^½ Å in mass-weighted distance, and give 0.95 eV to phonons, so the emission peaks at 2.52 eV. Of that relaxation, 0.35 eV is the correction for the cell's size, mostly for the ions' polarisation beyond it. The motion and its forces are only those within the cell. By the forces that set off that motion, the phonons' mean energy is 75 meV, and so the Huang–Rhys factor is 13. That makes the band 0.63 eV wide at half its height in the cold, and 0.66 eV at 300 K. The two states' parabolas cross 1.7 eV up, which is the classical barrier to capture without light. Any error in HSE06's gap passes into these energies. Stiff modes rule the phonons' mean energy, so the Huang–Rhys factor is a lower bound. The hole is taken from its band's edge, though by this method it first traps itself in this crystal, by 0.78 eV, which would lower the zero-phonon line by as much. In our tests in GaN, this method's emission peaks were 0.15 to 0.9 eV too low.", "At a charge of −1 the extra electrons spread widely from each of the search's usual starting structures that settled in PBEsol, whose conduction band lies too low. So three distorted starting structures were relaxed again at a k-point where that band lies 0.10 eV higher. None gave a settled structure with those electrons localised in the gap. A DX centre isn't ruled out.", "By this method an electron also traps itself in the perfect crystal, by 0.38 eV, so no more than the rest of its depth binds it to the defect.", "Cl₂ and O₂ are taken as no richer than at 1000 K and 1 bar, and all else is at 0 K. With the Fermi level less than 1.09 eV above the valence-band top its energy is below zero, so it would form until it had pushed the Fermi level back."]}, "run_times": {"this_property": ["Our DFT code, r²SCAN single point (28 atoms, 30 k-points): 15 s on 4 vCPUs (Intel Xeon 6975P-C).", "Our DFT code, HSE06 single point with band energies (28 atoms, 15 k-points, bands at 5 k-points): 2.0 min on 16 vCPUs (AMD EPYC).", "Our DFT code, r²SCAN single point with band energies (28 atoms, 54 k-points, bands at 4 k-points): 16 s on 4 vCPUs (AMD EPYC 9R45).", "Our DFT code, r²SCAN DFPT Γ-point phonons, permittivity and Born charges with their ground state (28 atoms, 30 k-points, further k-points of its own for the field's response): 6 s on one H100 GPU.", "Our DFT code, r²SCAN DFPT Γ-point phonons with their ground state (28 atoms, 120 k-points): 3.7 min on 16 vCPUs (Intel Xeon).", "pydefect, finite-size charge corrections, 11 runs: 3 to 5 s each on 4 vCPUs (AMD EPYC), summing to 38 s.", "Its runs, timed or not, include those on the perfect crystal, and any on an element, but not those behind its hull of competing phases."]}}